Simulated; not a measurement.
{"formula": "LiAgGa2Te4", "space_group": "I-4", "property": "band gap", "method": {"name": "HSE06, without phonons or spin–orbit coupling, but for the values that name the coupling", "program": "dft", "known_error": "In our tests on 80 compounds of Cu or Ag, HSE06 missed the measured gap by 0.35 eV on average, and was usually too narrow."}, "notes": ["The change that spin–orbit coupling makes to the gap is from HSE06 made self-consistent with it."], "values": {"band_gap_eV": 1.98, "gap_type": "direct", "valence_top_at": "Γ", "conduction_bottom_at": "Γ", "least_direct_gap_eV": 1.98, "band_gap_with_spin_orbit_eV": 1.73, "least_direct_gap_with_spin_orbit_eV": 1.73}, "structure": {"cell": {"a": 6.329, "c": 11.882}, "sites": [["Li", "2a", 0, 0, 0], ["Ag", "2c", 0, 0.5, 0.25], ["Ga", "2b", 0, 0, 0.5], ["Ga", "2d", 0, 0.5, 0.75], ["Te", "8g", 0.2333, 0.2536, 0.6229]], "relaxed_in": "r²SCAN+rVV10", "starting_structure": "a calculated one, made by putting other elements into a structure from the Materials Project or the Crystallography Open Database and relaxing it with the learned potential PET-OMat"}, "ground_state": {"method": "r²SCAN+rVV10", "program": "dft", "energy_above_hull_meV_per_atom": 0, "band_gap_eV": 1.54, "band_gap_with_spin_orbit_eV": 1.33, "magnetic_order": "none"}, "run_times": {"this_property": ["HSE06 single point with band energies (8 atoms, 4×4×4 k-mesh, bands at 1 k-point): 14 s on 16 vCPUs (AMD EPYC).", "HSE06 single point (8 atoms, 16 k-points): 7 s on 16 vCPUs (AMD EPYC).", "HSE06+SOC single point (8 atoms, 16 k-points): 41 s on 16 vCPUs (AMD EPYC).", "Together these used 17 vCPU-minutes."]}}